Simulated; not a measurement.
{"step": "SiICH3* → CH3* + SiI*", "face": "C54-TiSi₂(131)", "about": "Part of a network of reactions for the thermal atomic layer deposition of TiSi2 on itself. The slab was cut from the crystal at rev-vdW-DF2's lattice (a = 4.805, b = 8.267, c = 8.541 Å), and is 7.5 Å thick, with its lowest 50% of atoms held and Si and Ti outermost. In rev-vdW-DF2 its surface energy is 10% above that of the lowest face that was tried, (111), at chemical potentials midway between those of the film's equilibria with its two neighbouring solids. In rev-vdW-DF2's tests of this slab with Cl, CO and an adatom, a finer k-mesh than the energies' moved an energy of adsorption by up to 0.01 eV (0.8%), a wider cell (where the site was the same) by 0.008 eV (0.5%), and more held layers by 0.01 eV (0.7%), where the percentages are of those energies' mean size. By rev-vdW-DF2's static energies this ending would take up more Si even at the film's Si-poor limit, so a lone fragment here binds to a face that would probably be partly covered. The film is taken to be this form of the crystal, though it may grow in another, or be amorphous.", "method": "Plane-wave PAW DFT in our DFT code. rev-vdW-DF2 made the structures and vibrations, from starts that learned potentials proposed, and r²SCAN+rVV10, optB88-vdW and RPBE are single points on those structures. optB88-vdW is close kin to rev-vdW-DF2, so their agreement shows little, and RPBE has no dispersion, so it binds large fragments too weakly. A star marks what is adsorbed. Each fragment is alone in its cell on a clean face, where a film that grows is crowded and rough. Energies are electronic, with no zero-point energy unless they say so. The slab is Ti24Si48, with its lowest 36 atoms held, in a cell of 1.11 nm² by 25 Å, with a dipole correction. Its k-mesh is 2×2 shifted for structures and 3×3 shifted for energies, which are extrapolated from a Gaussian smearing of 0.2 eV. Each energy had a search for lower electronic states. rev-vdW-DF2's also tested for a magnet, and the other methods have spin only where it found one. Wavenumbers are with the slab held still, so by the reduced mass the stretch of a bond to one of its atoms is too low, by up to about half where that atom is much the lighter. Reactants and products are each at their lowest found, and apart, from runs that aren't among those timed here. Atoms count as bonded within 1.22 times the sum of their covalent radii plus 0.1 Å, and hollows of different stacking aren't told apart.", "search": "The learned potential PET-MAD began 36 scans and 80 guesses with the bonds half made, and refined the lowest, which it also tried at 24 other places. Another learned potential climbed from 32 copies of the lowest tops. DFT tried 3 of the lowest paths, and a lower one may exist. Moves between sites and conformers are taken to be faster than the step. One calculator jumped between all these structures, which is the likely cause of any warning on its trajectory's energy.", "known_errors": ["Against 15 barriers of small molecules on Ru, Rh, Ir and NiAl, derived from measurements (three are those of functionals that match molecular beams, one of them RPBE), the mean absolute error was 0.41 eV (46% of the mean size) in rev-vdW-DF2, 0.50 (55%) in r²SCAN+rVV10, 0.35 (39%) in optB88-vdW and 0.16 (18%) in RPBE. On average rev-vdW-DF2 put the 7 from the gas 0.56 eV (77%) too low, the 5 splittings on the surface 0.29 eV (31%) too low and the 3 recombinations 0.28 eV (22%) too high. In rev-vdW-DF2, 29 differences between them of over 0.2 eV (0.87 on average) were 58% off, and 86% had the right sign. So rev-vdW-DF2 missed our pass mark (0.2 eV and 25%, with differences under 50% off and 85% right in sign). RPBE met it. Trends between faces are barely tested. No measured case had a halogen, a precursor or a large ligand, or was on Mo or a silicide.", "A random 162 steps were searched again on PET-MAD alone, about three times as hard and from another seed. In rev-vdW-DF2 its top was over 0.1 eV lower (about 14% of a typical barrier) in 24, and that much higher in 11. Only 10 of the lower ones were converged saddles that lead to the products, and those were at most 0.5 eV lower.", "As a test of the program alone, VASP made r²SCAN+rVV10 single points on the same structures for 1099 steps of smaller fragments without spin. Its barriers differed from our DFT code's by a mean 0.004 eV (0.6% of their mean size), and by at most 0.03."], "outcome": "The top is a saddle that was converged on DFT's forces, with a negative curvature along its mode. DFT relaxations from its two sides gave the structures before and after it. Those could stop at 0.05 eV/Å, so either may be a shelf and no true minimum.", "top_above_the_reactants_eV": {"r²SCAN+rVV10": 1.47, "optB88-vdW": 1.4, "RPBE": 1.56}, "reaction_energy_eV": {"rev-vdW-DF2": -0.32, "r²SCAN+rVV10": -0.4, "optB88-vdW": -0.24, "RPBE": -0.2, "range": "0.20 eV, 69% of their mean size (0.16 eV without RPBE)", "signs": "agree"}, "rates": {"about": "By transition-state theory, at kT/h over the highest in free energy of the top and the two sides, with no tunnelling, diffusion or count of equivalent paths. Where two fragments meet, a constant is per site, and is to be multiplied by both coverages. The adsorbate's atoms vibrate harmonically on a rigid slab, with imaginary modes and those under 50 cm⁻¹ raised to that, which understates the entropy of what is loosely bound.", "°C": [200, 300, 400], "forward": {"rev-vdW-DF2_zero_point_change_to_the_top_eV": -0.06, "rev-vdW-DF2_prefactor_over_the_top_at_300_°C_per_s": "2.9e+12", "log10_rate_constant_per_s": {"rev-vdW-DF2": [-1.0, 1.4, 3.1], "r²SCAN+rVV10": [-2.6, 0.1, 1.9], "optB88-vdW": [-1.8, 0.7, 2.5], "RPBE": [-3.5, -0.7, 1.3], "range": [2.5, 2.1, 1.8], "range_without_RPBE": [1.6, 1.3, 1.2]}}, "backward": {"rev-vdW-DF2_zero_point_change_to_the_top_eV": -0.05, "rev-vdW-DF2_prefactor_over_the_top_at_300_°C_per_s": "8.3e+12", "log10_rate_constant_per_s": {"rev-vdW-DF2": [-4.1, -1.1, 1.0], "r²SCAN+rVV10": [-6.6, -3.2, -0.7], "optB88-vdW": [-4.0, -1.0, 1.1], "RPBE": [-5.4, -2.2, 0.1], "range": [2.6, 2.2, 1.8], "range_without_RPBE": [2.6, 2.2, 1.8]}}}, "in_rev-vdW-DF2": {"apart": {"SiICH3*": "Si to 1 Si and 1 Ti; I to 1 Ti", "CH3*": "C to 1 Si", "SiI*": "Si to 3 Si and 2 Ti; I to 1 Ti"}, "along_the_path": {"before": {"eV_against_the_top_on_the_structures_mesh": -1.31, "parting_C1–Si5_Å": 1.89, "bonded": "Si to 1 Si and 2 Ti; I to 1 Ti"}, "top": {"eV_against_the_top_on_the_structures_mesh": 0.0, "parting_C1–Si5_Å": 2.27, "bonded": "C to 1 Si; Si to 1 Si and 1 Ti; I to 1 Ti"}, "after": {"eV_against_the_top_on_the_structures_mesh": -0.54, "parting_C1–Si5_Å": 3.27, "bonded": "C to 1 Si and 1 Ti; H to 1 Ti; Si to 1 Si and 1 Ti; I to 1 Ti"}}, "at_the_top": {"bonds_to_the_slab_Å": {"C1–Si(s)": [2.2], "Si5–Si(s)": [2.4], "Si5–Ti(s)": [2.63], "I6–Ti(s)": [2.71]}, "own_bonds_Å": {"C1–H2": 1.1, "C1–H3": 1.1, "C1–H4": 1.13, "C1–Si5": 2.27, "Si5–I6": 2.82}, "bader_charge_e": -0.69, "bader_charges_e": {"C1": -0.6, "H2": 0.03, "H3": 0.06, "H4": -0.03, "Si5": 0.28, "I6": -0.43}, "work_function_eV": {"clean": 4.38, "with_it": 4.25}, "d_band_centre_of_the_bonded_atoms_when_clean_eV": 1.09, "largest_move_of_a_slab_atom_Å": 0.27, "wavenumbers_cm-1": "250i 34 52 106 126 160 201 242 268 350 632 673 1190 1313 1379 2582 2941 3019", "structure_Å": "C1 0.00 0.00 1.94; H2 0.72 -0.77 2.24; H3 -0.46 0.46 2.83; H4 0.61 0.88 1.55; Si5 -1.87 -1.29 1.80; I6 -3.47 0.85 2.71; Si(s) -0.88 -0.16 -0.08; Ti(s) -2.36 -2.14 -0.63; Ti(s) -3.35 0.88 0.01"}}, "run_times": ["a search for a fragment's poses with the learned potential PET-MAD (78 atoms): 586 s on 16 vCPUs (AMD EPYC).", "a search for a step's saddles with the learned potential PET-MAD (78 atoms): 3,117 s on 16 vCPUs (AMD EPYC).", "rev-vdW-DF2 search for a saddle and its ends in our DFT code, with the learned potential PET-MAD choosing the steps, 3 runs (78 atoms): 863 to 4,685 s each on 16 vCPUs (Intel Xeon).", "rev-vdW-DF2 relaxation of a slab in our DFT code (72 atoms): 31 s on 16 vCPUs (AMD EPYC).", "rev-vdW-DF2 single point on a slab in our DFT code, with a search for lower electronic states, 3 runs (72 to 78 atoms): 14 to 344 s each on 16 vCPUs (AMD EPYC).", "r²SCAN+rVV10 single point on a slab in our DFT code, with a search for lower electronic states, 2 runs (72 to 78 atoms): 102 to 104 s each on 16 vCPUs (AMD EPYC).", "optB88-vdW single point on a slab in our DFT code, with a search for lower electronic states, 2 runs (72 to 78 atoms): 31 to 112 s each on 16 vCPUs (AMD EPYC, Intel Xeon).", "RPBE single point on a slab in our DFT code, with a search for lower electronic states, 2 runs (72 to 78 atoms): 34 to 40 s each on 16 vCPUs (AMD EPYC, Intel Xeon).", "searches for saddles and their ends with a learned potential, and not DFT (78 atoms): 19 s on one shared H100.", "rev-vdW-DF2 relaxation of a held top in our DFT code, with the learned potential PET-MAD choosing the steps (78 atoms): 49 s on 16 vCPUs (AMD EPYC).", "rev-vdW-DF2 force constants of an adsorbate by finite differences in our DFT code (78 atoms): 568 s on 16 vCPUs (AMD EPYC)."]}